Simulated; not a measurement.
{"formula": "Cs3Rb(O2)4", "space_group": "I-42m", "property": "refractive index and optical absorption", "method": {"name": "r²SCAN+rVV10 by independent particles, moved to HSE06's gap, without excitons, local fields, phonons or spin–orbit coupling", "program": "dft", "known_error": "We have no test on magnets, and in our tests on 54 other crystals with direct gaps over 1.2 eV, it missed the refractive index measured below the gap by 3% on average."}, "notes": ["The onsets share the error of HSE06's gap. We have no test on such magnets, and in our tests on 44 magnetic insulators of 3d metals HSE06 missed the measured gap by 0.7 eV on average.", "The remaining notes are on the crystal's structure and ground state.", "Where the moments lie on non-metals, the gap in r²SCAN+rVV10 can be far narrower than a hybrid functional's.", "r²SCAN+rVV10 can choose the wrong magnetic order, or give one to a crystal that really has none."], "caution": "Some of these results are doubtful; see the notes after them.", "structure": {"cell": {"a": 8.066, "c": 8.543}, "sites": [["Cs", "2a", 0, 0, 0], ["Cs", "4d", 0, 0.5, 0.25], ["Rb", "2b", 0, 0, 0.5], ["O", "8i", 0.1741, 0.1741, 0.2631], ["O", "8i", 0.2431, 0.2431, 0.3891]], "relaxed_in": "r²SCAN+rVV10", "starting_structure": "a calculated one from the Alexandria database"}, "values": {"refractive_index_at_long_wavelengths": 1.55, "electronic_permittivity": 2.39, "refractive_index_at_589_nm": 1.59, "refractive_index_at_589_nm_by_polarisation": {"across c": 1.59, "along c": 1.6}, "birefringence_at_long_wavelengths": 0.045, "birefringence_at_589_nm": 0.016, "abbe_number": null, "onset_of_direct_absorption_at_1_per_μm_eV": 2.56, "onset_above_band_gap_eV": 0.1, "onset_of_direct_absorption_at_10_per_μm_eV": 2.72, "direct_absorption_at_589_nm_per_μm": 0, "efficiency_of_an_ideal_solar_cell_0.5_μm_thick_by_direct_absorption_percent": 7.2}, "ground_state": {"method": "r²SCAN+rVV10", "program": "dft", "energy_above_hull_meV_per_atom": 58, "magnetic_order": "antiferromagnetic", "kind_of_order_is_decided_in_this_method": false}, "notes_on_the_results": {"notes": ["Every transition is moved up by 1.75 eV, which makes the least direct gap 2.48 eV, as in HSE06. That is also its band gap, to within 0.02 eV.", "The transition across r²SCAN+rVV10's least direct gap is forbidden or nearly so: its Kane energy 2|p|²/m is under 0.01 eV. No transition at that point up to 3.0 eV higher has a mean Kane energy of 1 eV.", "The polarisations' onsets lie close together: their spread, from where one reaches 1 per μm to where all do, is 0.08 eV.", "Up to 9 eV, the mean ε₂, smoothed by 0.1 eV, has peaks of 0.79 at 2.7 eV, 0.34 at 4.3 eV, 3.6 at 7.3 eV and 0.63 at 8.6 eV.", "The mean index rises by 0.2214 from 656 to 486 nm, for an Abbe number of 2.7, which doesn't count, since the crystal absorbs at or near those wavelengths.", "Sunlight (AM1.5G) offers 6.7 mA/cm² above the band gap of 2.46 eV, of which a film 500 nm thick on a mirror, with no reflection at its front, absorbs 3.6. With only the radiative loss of a perfect absorber with that gap, a film's efficiency would be 7.2%. That is as uncertain as the absorption near the edge.", "The shift exceeds the gap that it corrects, so the strength of the absorption near the edge is uncertain. Where that absorption is strong, the index is uncertain too, even at long wavelengths. In a magnet one shift for all transitions is crude, and those within an ion's own shell, which colour many such crystals, are missing.", "The remaining notes are on the crystal's structure and ground state.", "The magnetic order is undecided, since the lowest states are too close to rank with confidence.", "The gap depends on the order: in r²SCAN+rVV10 and on the same k-points, another state, with a net moment of 2.0 μB per formula unit, has a gap that is 0.15 eV narrower."]}, "run_times": {"this_property": ["HSE06 single point with band energies (24 atoms, 3×3×3 k-mesh, bands at 5 k-points, spin-polarised): 1.9 min on 16 vCPUs (Intel Xeon).", "r²SCAN+rVV10 single point with independent-particle optics (24 atoms, 96 k-points, 48-point k-mesh for the optics, 187 bands, k·p interpolation between the k-points, spin-polarised): 95 s on 16 vCPUs (Intel Xeon).", "r²SCAN+rVV10 single point with independent-particle optics (24 atoms, 96 k-points, 1 k-point for the optics, 35 empty bands, spin-polarised): 49 s on 16 vCPUs (Intel Xeon).", "Together these used 69 vCPU-minutes."]}}